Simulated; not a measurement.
{"formula": "MnO(SO4)", "space_group": "C2/c", "property": "band gap and magnetic moments under pressure", "method": {"name": "r²SCAN+U (U = 1.7 eV on Mn), from cells of slightly less and more volume with the shape and atoms relaxed, at 0 K", "program": "dft", "known_error": "In our tests of r²SCAN on nine mostly stiff crystals without moments, the gap's dE/d ln V was on average 1.0 eV from the measured one and its dE/dP 7 meV per GPa, though a soft crystal's error per GPa can be many times that, and those tests say nothing of a magnet's slopes."}, "notes": ["The remaining notes are on the crystal's structure and ground state.", "In our tests on oxides, the gap in r²SCAN with a U missed measured ones by 0.5 eV on average, and was about as often too wide as too narrow.", "r²SCAN+U can choose the wrong magnetic order, or give one to a crystal that really has none."], "structure": {"cell": {"a": 6.458, "b": 7.875, "c": 6.728, "beta": 115.14}, "sites": [["Mn", "4a", 0, 0, 0], ["S", "4e", 0, 0.3281, 0.25], ["O", "4e", 0, 0.9254, 0.25], ["O", "8f", 0.0991, 0.2229, 0.1295], ["O", "8f", 0.1797, 0.4382, 0.4079]], "relaxed_in": "r²SCAN+U (U = 1.7 eV on Mn)", "starting_structure": "a calculated one from the Alexandria database"}, "values": {"gap_slope_with_pressure_meV_per_GPa": 31.4, "gap_slope_with_log_volume_eV": -2.81, "least_direct_gap_slope_with_log_volume_eV": -3.19, "log_moment_slope_with_log_volume": 0.26, "hydrostatic_bulk_modulus_GPa": 89.4}, "ground_state": {"method": "r²SCAN+U", "program": "dft", "energy_above_hull_meV_per_atom": 105, "band_gap_eV": 1.0, "magnetic_order": "antiferromagnetic"}, "notes_on_the_results": {"notes": ["With 2% less and more volume (steps of 0.02 in ln V), and the shape and atoms relaxed, in the same magnetic order, the pressure changes by +1.86 and −1.72 GPa, which is a bulk modulus of 89.4 GPa. Each 1% of volume changes a by 0.48%, b by 0.33% and c by 0.28%, and the angles too.", "The r²SCAN+U gap changes by +53 meV when squeezed and by −59 meV when stretched, so dE/d ln V is −2.81 eV and dE/dP is 31.4 meV per GPa.", "The least direct gap changes by +62 meV when squeezed and by −66 meV when stretched, so its dE/d ln V is −3.19 eV and its dE/dP is 35.7 meV per GPa.", "The integral of the spin density's size, which is 0.42 μB per atom, changes by −0.47% when squeezed and by +0.55% when stretched, so d ln m/d ln V is 0.26.", "The remaining notes are on the crystal's structure and ground state.", "Another structure of this formula, one from the Materials Project in space group P-1, lies 10 meV per atom below the crystal."]}, "run_times": {"this_property": ["r²SCAN+U relaxation in a fixed cell, 7 runs (28 atoms, 144 k-points, spin-polarised): from 23 s (1 step) to 61 s (6 steps) on 16 vCPUs (AMD EPYC), summing to 4.7 min.", "r²SCAN+U single point with band energies, 3 runs (28 atoms, 144 k-points, bands at 55 k-points, spin-polarised): 16 to 26 s each on 16 vCPUs (AMD EPYC), summing to 68 s.", "Together these used 93 vCPU-minutes."]}}